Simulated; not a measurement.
{"formula": "Mg2ZnN2", "space_group": "I4/mmm", "property": "point defect", "of": {"defect": "N vacancy"}, "method": {"name": "HSE06 supercell at one k-point, with the atoms held where r²SCAN left them after a search in PBEsol, and corrected for its size", "program": "VASP 6.6.1, with our DFT code for the band gap and the permittivities, and pydefect 0.10.1 for the correction", "known_error": "Seven anion vacancies' levels were 0.5 eV from measured ones on average."}, "notes": ["Charges from +3 to +1 were calculated, in a supercell of 65 atoms whose images lie 10.0 Å apart. There, at one mean-value k-point, away from Γ, VASP relaxed five defect structures with PBEsol, and then, with r²SCAN, the best at each charge that the defect held. A relaxation stops, often at its first step in the second functional, once it is predicted to gain under 4 meV more in the first or 8 meV in the second, and that gain is counted. One that runs out of steps may have up to 50 meV left. The size correction (after Kumagai and Oba) uses a static permittivity of 11.7 to 12.7 by axis.", "A shallow level's depth isn't the hybrid's own, since the model takes its mass and permittivity from the study in r²SCAN."], "caution": "Some of these results are doubtful; see the notes after them.", "values": {"host_band_gap_eV": 1.33, "stable_charges": [2, 1, 0], "further_charges_may_be_stable": true, "transition_levels": [{"charges": "+2/+1", "above_valence_band_eV": 0.31, "below_conduction_band_eV": 1.02}, {"charges": "+1/0", "above_valence_band_eV": 1.29, "below_conduction_band_eV": 0.04, "kind": "shallow donor"}]}, "structure": {"cell": {"a": 3.128, "c": 12.132}, "sites": [["Mg", "4e", 0, 0, 0.3277], ["Zn", "2a", 0, 0, 0], ["N", "4e", 0, 0, 0.1504]], "relaxed_in": "r²SCAN", "starting_structure": "a calculated one, made by putting other elements into a structure from the Materials Project or the Crystallography Open Database and relaxing it with the learned potential PET-OMat"}, "ground_state": {"method": "r²SCAN", "program": "our DFT code", "energy_above_hull_meV_per_atom": 62, "magnetic_order": "none"}, "notes_on_the_results": {"notes": ["VASP then ran HSE06 on three of the defect's structures and on the perfect cell, with the atoms held. Those are the states that were stable in r²SCAN or might become so, and the hybrid hasn't tested any other charge. The valence-band top is the perfect cell's highest level, moved by r²SCAN's step from its k-point to the true top, and the gap of 1.3 eV is HSE06's by our DFT code.", "As the Fermi level rises through the gap, the defect's charge goes from +2 to +1, then 0. (+2/+1) lies 0.31 eV above the valence-band top and 1.02 eV below the conduction-band bottom. (+1/0) is shallow: no supercell had that charge, and a hydrogen-like model with a calculated band mass of 0.42 free-electron masses binds it by roughly 0.038 eV. No negative state was found to be stable in the gap.", "Counting from the valence-band top, the study from r²SCAN's energies, in the same gap, has (+2/+1) at 0.43 eV; (+1/0) shallow, about 0.038 eV from the conduction-band bottom by a hydrogen-like model.", "At a charge of +2, with one unpaired electron and 86% of the atoms' spin on one Zn and five N, its nearest Zn (at first 1.82 Å away) moves about 0.05 Å inwards, and its nearest Mg (at first 2.15 Å away) moves about 0.2 Å outwards. At a charge of +1, its nearest Zn (at first 1.82 Å away) moves about 0.1 Å inwards, and its nearest Mg (at first 2.15 Å away) moves about 0.15 Å outwards.", "No run was made at a charge of 0, so a deeper state there isn't ruled out. No run was made at a negative charge, since the search stops where PBEsol shows no level of the defect's own for more electrons, so such a state isn't ruled out. No search was made for a distortion that traps its electron on the host's atoms, and one so light is taken to stay free.", "The remaining notes are on the crystal's structure and ground state.", "The crystal lies 62 meV per atom above another structure of this formula, one from our own calculations in space group I4/mmm too but with its atoms arranged differently.", "At its size, the gap in r²SCAN is typically 20 to 40% too narrow, by our tests, and can be under half the real one."]}, "run_times": {"this_property": ["Our DFT code, r²SCAN single point (5 atoms, 144 k-points): 3 s on 4 vCPUs (Intel Xeon Platinum 8488C).", "Our DFT code, HSE06 single point with band energies (5 atoms, 243 k-points, bands at 2 k-points): 17 s on 16 vCPUs (Intel Xeon).", "Our DFT code, r²SCAN single point with band energies (5 atoms, 486 k-points, bands at 4 k-points): 3 s on 4 vCPUs (Intel Xeon 6975P-C).", "Our DFT code, r²SCAN DFPT Γ-point phonons, permittivity and Born charges with their ground state (5 atoms, 400 k-points, further k-points of its own for the field's response): 14 s on 16 vCPUs (AMD EPYC).", "pydefect, finite-size charge corrections, 11 runs: 1 to 3 s each on 4 vCPUs (AMD EPYC), summing to 21 s.", "Its runs, timed or not, include those on the perfect crystal, and the semilocal search for the defect's structures."]}}